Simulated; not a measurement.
{"formula": "Ca5Ga2P6", "space_group": "Pbam", "property": "relaxed structure and formation energy", "method": {"name": "r²SCAN", "program": "dft", "known_error": "On compounds other than oxides and halides in our tests, it missed measured formation enthalpies by 0.06 eV per atom and volumes by 1.6% on average. Its competing phases and elements may have used any of our builds. Put on one zero, their energies agreed within 0.13 meV per atom in nine of ten, but about one magnetic run in fifty ended in another state."}, "notes": ["A learned potential took the relaxation's first steps, and DFT finished it. No distortion of lower symmetry was looked for, except any that an order of spins or orbitals brings, so the crystal may be unstable against one.", "The hull is built from a list of measured and predicted phases of these elements, in the same method. Most of those were relaxed by a learned potential and then loosely by DFT, which in a few left the potential's cell as it was.", "A label such as Ca1 counts that element's sites, in the structure's order.", "The formation energy is relative to fcc Ca, α-Ga and black P (measured enthalpies usually start from red P or else from white P, which lies higher).", "Our list of phases has no other structure of this formula, so none was compared."], "caution": "Some of these results are doubtful; see the notes after them.", "structure": {"cell": {"a": 11.118, "b": 12.781, "c": 4.01}, "sites": [["Ca", "2a", 0, 0, 0], ["Ca", "4g", 0.0866, 0.2547, 0], ["Ca", "4g", 0.177, 0.5133, 0], ["Ga", "4h", 0.174, 0.7124, 0.5], ["P", "4g", 0.161, 0.8158, 0], ["P", "4h", 0.0153, 0.413, 0.5], ["P", "4h", 0.1569, 0.1002, 0.5]], "relaxed_in": "r²SCAN", "before_relaxation": {"source": "a guess, made by putting other elements into another crystal's structure, and relaxing or resizing it with learned potentials", "space_group": "Pbam", "cell": {"a": 11.117, "b": 12.799, "c": 4.026}, "sites": [["Ca", "2a", 0, 0, 0], ["Ca", "4g", 0.0866, 0.2539, 0], ["Ca", "4g", 0.1781, 0.5111, 0], ["Ga", "4h", 0.1743, 0.7112, 0.5], ["P", "4g", 0.1613, 0.8144, 0], ["P", "4h", 0.015, 0.4123, 0.5], ["P", "4h", 0.1562, 0.099, 0.5]]}}, "values": {"formation_energy_eV_per_atom": -1.134, "energy_above_hull_meV_per_atom": 0, "cohesive_energy_eV_per_atom": 3.93, "band_gap_eV": 0.54, "gap_is_direct": true, "least_direct_gap_eV": 0.54, "density_g_per_cm3": 3.06, "volume_Å3_per_atom": 21.92, "magnetic_order": "none", "dimensions_of_bonding": 3, "is_polar": false, "nearest_neighbours_Å": {"P–P": 2.25, "Ga–P": 2.37, "Ca–P": 2.9}, "neighbours": {"Ca1": "6 P (4 at 2.95 and 2 at 2.96 Å) [CaP₆ octahedron, angles 86 to 94°]", "Ca2": "6 P at 2.90 to 2.96 Å [CaP₆ octahedron, angles 85 to 94°]", "Ca3": "7 P at 2.94 to 3.10 Å", "Ga": "4 P (1 at 2.37, 2 at 2.41 and 1 at 2.65 Å) [GaP₄ tetrahedron, uneven bonds, angles 105 to 113°]", "P1": "2 Ga at 2.41 Å (113° apart) and 4 Ca at 2.90 to 3.10 Å", "P2": "1 P at 2.25 Å, 1 Ga at 2.65 Å and 6 Ca (2 at 2.96, 2 at 2.98 and 2 at 3.08 Å)", "P3": "1 Ga at 2.37 Å and 6 Ca (2 at 2.92, 2 at 2.94 and 2 at 2.95 Å)"}, "shortest_distances_of_other_pairs_Å": {"Ca–Ga": 3.24, "Ca–Ca": 3.39}, "lowest_mixture_of_other_formulas": [{"formula": "Ca3GaP3", "space_group": "Pnma", "share_of_atoms": 0.462, "formation_energy_eV_per_atom": -1.196, "structure_is_by_analogy": true}, {"formula": "Ca3Ga2P4", "space_group": "C2/c", "share_of_atoms": 0.396, "formation_energy_eV_per_atom": -1.05, "structure_is_from": "the Materials Project"}, {"formula": "Ca5P8", "space_group": "C2/m", "share_of_atoms": 0.143, "formation_energy_eV_per_atom": -1.081, "structure_is_from": "the Materials Project"}], "energy_above_that_mixture_meV_per_atom": -12}, "notes_on_the_results": {"notes": ["With a gap as narrow as this crystal's, r²SCAN can put the wrong valley lowest, as it does in Ge.", "Through its 6 P, Ca1 shares faces with 4 Ca, edges with 2 Ca, and corners with 10 Ca (Ca–P–Ca 127 to 143°) and 8 Ga. Through its 6 P, Ca2 shares faces with 2 Ca, edges with 4 Ca and 4 Ga, and corners with 12 Ca (Ca–P–Ca 126 to 153°). Through its 7 P, Ca3 shares faces with 5 Ca, edges with 4 Ca and 2 Ga, and corners with 9 Ca and 4 Ga. Through its 4 P, Ga shares edges with 6 Ca, and corners with 8 Ca and 2 Ga (Ga–P–Ga 113°).", "The relaxed crystal is itself among the listed phases, one built by analogy with a form of Ca₅Ga₂As₆.", "No moments survive from a start with parallel spins.", "The band gap is direct, at a point near k = (0, 0.44, 0). Here k is in the reciprocal axes of the conventional cell.", "At its size, the gap in r²SCAN is typically 20 to 40% too narrow, by our tests, and can be under half the real one."]}, "run_times": {"relaxation_and_ground_state": ["The learned potential PET-MAD, first guess at the structure, which DFT may not use (26 atoms): 13 s on 4 vCPUs (AMD EPYC).", "r²SCAN single point (26 atoms, 20 k-points, spin-polarised): 37 s on 4 vCPUs (AMD EPYC).", "r²SCAN single point (26 atoms, 84 k-points): 14 s on 16 vCPUs (AMD EPYC).", "r²SCAN relaxation (26 atoms, 40 k-points, 6 steps): 22 s on 16 vCPUs (AMD EPYC).", "r²SCAN single point with band energies, 3 runs (26 atoms, 48 k-points): from 12 s (bands at 17 k-points) to 27 s (bands at 77 k-points) on 16 vCPUs (AMD EPYC), summing to 56 s.", "Together these used 28 vCPU-minutes."]}}